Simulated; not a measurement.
{"step": "CH3F* → CH3* + F*", "face": "Al₃Ti(110)", "about": "Part of a network of reactions for the thermal atomic layer deposition of Al3Ti on itself. The slab was cut from the crystal at rev-vdW-DF2's lattice (a = 3.833, c = 8.610 Å), and is 8.1 Å thick, with its lowest 57% of atoms held and Al outermost. In rev-vdW-DF2 it had the lowest surface energy of 23 endings of 9 low-index faces that aren't polar, each in its smallest cell, at chemical potentials midway between those of the film's equilibria with its two neighbouring solids. In rev-vdW-DF2's tests of this slab with Cl, CO and an adatom, a finer k-mesh than the energies' moved an energy of adsorption by up to 0.03 eV (1.9%), a wider cell (where the site was the same) by 0.007 eV (0.5%), and more held layers by 0.07 eV (4.5%), where the percentages are of those energies' mean size.", "method": "Plane-wave PAW DFT in our DFT code. rev-vdW-DF2 made the structures and vibrations, from starts that learned potentials proposed, and r²SCAN+rVV10, optB88-vdW and RPBE are single points on those structures. optB88-vdW is close kin to rev-vdW-DF2, so their agreement shows little, and RPBE has no dispersion, so it binds large fragments too weakly. A star marks what is adsorbed. Each fragment is alone in its cell on a clean face, where a film that grows is crowded and rough. Energies are electronic, with no zero-point energy unless they say so. The slab is Al66Ti18, with its lowest 48 atoms held, in a cell of 1.40 nm² by 25 Å, with a dipole correction. Its k-mesh is 2×2 shifted for structures and 3×3 shifted for energies, which are extrapolated from a Gaussian smearing of 0.2 eV. Each energy had a search for lower electronic states. rev-vdW-DF2's also tested for a magnet, and the other methods have spin only where it found one. Wavenumbers are with the slab held still, so by the reduced mass the stretch of a bond to one of its atoms is too low, by up to about half where that atom is much the lighter. Reactants and products are each at their lowest found, and apart, from runs that aren't among those timed here. Free molecules and solids were relaxed in rev-vdW-DF2 too, in cells and meshes of their own, and each method has one cutoff for them and the slab. Atoms count as bonded within 1.22 times the sum of their covalent radii plus 0.1 Å, and hollows of different stacking aren't told apart.", "search": "The learned potential PET-MAD began 18 scans and 40 guesses with the bonds half made, and refined the lowest, which it also tried at 24 other places. Another learned potential climbed from 32 copies of the lowest tops. DFT tried 4 of the lowest paths, and a lower one may exist. Moves between sites and conformers are taken to be faster than the step. One calculator jumped between all these structures, which is the likely cause of any warning on its trajectory's energy.", "known_errors": ["Against 15 barriers of small molecules on Ru, Rh, Ir and NiAl, derived from measurements (three are those of functionals that match molecular beams, one of them RPBE), the mean absolute error was 0.41 eV (46% of the mean size) in rev-vdW-DF2, 0.50 (55%) in r²SCAN+rVV10, 0.35 (39%) in optB88-vdW and 0.16 (18%) in RPBE. On average rev-vdW-DF2 put the 7 from the gas 0.56 eV (77%) too low, the 5 splittings on the surface 0.29 eV (31%) too low and the 3 recombinations 0.28 eV (22%) too high. In rev-vdW-DF2, 29 differences between them of over 0.2 eV (0.87 on average) were 58% off, and 86% had the right sign. So rev-vdW-DF2 missed our pass mark (0.2 eV and 25%, with differences under 50% off and 85% right in sign). RPBE met it. Trends between faces are barely tested. No measured case had a halogen, a precursor or a large ligand, or was on Mo or a silicide.", "A random 162 steps were searched again on PET-MAD alone, about three times as hard and from another seed. In rev-vdW-DF2 its top was over 0.1 eV lower (about 14% of a typical barrier) in 24, and that much higher in 11. Only 10 of the lower ones were converged saddles that lead to the products, and those were at most 0.5 eV lower.", "As a test of the program alone, VASP made r²SCAN+rVV10 single points on the same structures for 1099 steps of smaller fragments without spin. Its barriers differed from our DFT code's by a mean 0.004 eV (0.6% of their mean size), and by at most 0.03."], "outcome": "The top is a saddle that was converged on DFT's forces, with a negative curvature along its mode. DFT relaxations from its two sides gave the structures before and after it. Those could stop at 0.05 eV/Å, so either may be a shelf and no true minimum.", "top_above_the_reactants_eV": {"rev-vdW-DF2": 0.54, "r²SCAN+rVV10": 0.53, "optB88-vdW": 0.48, "RPBE": 0.6, "range": "0.12 eV, 22% of their mean size (0.06 eV without RPBE)"}, "top_above_the_free_molecule_eV": {"rev-vdW-DF2": 0.3, "r²SCAN+rVV10": 0.25, "optB88-vdW": 0.21, "RPBE": 0.67, "range": "0.46 eV, 129% of their mean size (0.09 eV without RPBE)", "signs": "agree"}, "reaction_energy_eV": {"rev-vdW-DF2": -1.85, "r²SCAN+rVV10": -1.91, "optB88-vdW": -1.94, "RPBE": -1.76, "range": "0.18 eV, 10% of their mean size (0.09 eV without RPBE)", "signs": "agree"}, "rates": {"about": "By transition-state theory, at kT/h over the highest in free energy of the top and the two sides, with no tunnelling, diffusion or count of equivalent paths. Where two fragments meet, a constant is per site, and is to be multiplied by both coverages. The adsorbate's atoms vibrate harmonically on a rigid slab, with imaginary modes and those under 50 cm⁻¹ raised to that, which understates the entropy of what is loosely bound.", "°C": [200, 300, 400], "forward": {"rev-vdW-DF2_zero_point_change_to_the_top_eV": -0.1, "rev-vdW-DF2_prefactor_over_the_top_at_300_°C_per_s": "3.7e+12", "log10_rate_constant_per_s": {"rev-vdW-DF2": [7.9, 8.8, 9.4], "r²SCAN+rVV10": [8.0, 8.8, 9.5], "optB88-vdW": [8.5, 9.2, 9.8], "RPBE": [7.2, 8.2, 8.9], "range": [1.3, 1.0, 0.9], "range_without_RPBE": [0.6, 0.4, 0.4]}}, "backward": {"rev-vdW-DF2_zero_point_change_to_the_top_eV": -0.01, "rev-vdW-DF2_prefactor_over_the_top_at_300_°C_per_s": "1.7e+13", "log10_rate_constant_per_s": {"rev-vdW-DF2": [-12.2, -7.7, -4.5], "r²SCAN+rVV10": [-12.7, -8.1, -4.9], "optB88-vdW": [-12.5, -8.0, -4.8], "RPBE": [-11.9, -7.4, -4.3], "range": [0.8, 0.7, 0.6], "range_without_RPBE": [0.5, 0.4, 0.4]}}, "from_the_gas": {"about": "Of an ideal gas that is trapped at every collision, and then either leaves or takes this step, on 15 sites a nm².", "collisions_per_site_and_s_at_10_Pa": [14000.0, 13000.0, 12000.0], "log10_chance_per_collision": {"rev-vdW-DF2": [-4.5, -3.8, -3.3], "r²SCAN+rVV10": [-3.9, -3.4, -3.0], "optB88-vdW": [-3.5, -3.0, -2.7], "RPBE": [-8.5, -7.2, -6.2], "range": [5.0, 4.2, 3.5], "range_without_RPBE": [1.0, 0.8, 0.6]}}}, "in_rev-vdW-DF2": {"apart": {"CH3F*": "F to 1 Al", "CH3*": "C to 1 Al", "F*": "F to 2 Al"}, "along_the_path": {"before": {"eV_against_the_top_on_the_structures_mesh": -0.51, "parting_C1–F5_Å": 1.43, "bonded": "F to 1 Al"}, "top": {"eV_against_the_top_on_the_structures_mesh": 0.0, "parting_C1–F5_Å": 1.88, "bonded": "F to 1 Al"}, "after": {"eV_against_the_top_on_the_structures_mesh": -2.25, "parting_C1–F5_Å": 3.2, "bonded": "C to 1 Al; F to 1 Al"}}, "at_the_top": {"bonds_to_the_slab_Å": {"F5–Al(s)": [1.82]}, "own_bonds_Å": {"C1–H2": 1.09, "C1–H3": 1.09, "C1–H4": 1.09}, "bader_charge_e": -0.47, "bader_charges_e": {"C1": 0.1, "H2": 0.07, "H3": 0.07, "H4": 0.08, "F5": -0.78}, "work_function_eV": {"clean": 4.3, "with_it": 4.03}, "moment_of_the_cell_μB": 0.3, "largest_move_of_a_slab_atom_Å": 0.17, "wavenumbers_cm-1": "488i 34 71 82 94 109 355 697 713 1017 1368 1370 3016 3183 3201", "structure_Å": "C1 0.00 0.00 2.91; H2 0.92 -0.29 2.42; H3 -0.91 -0.53 2.64; H4 0.06 0.45 3.90; F5 -0.33 1.60 1.99; Al(s) -0.38 1.66 0.17"}}, "notes": ["No barrier was sought between the gas and its adsorbed state."], "doubts": ["Some of these results are doubtful; see the notes after them."], "notes_on_the_results": {"doubts": ["The top has a moment in r²SCAN+rVV10 that differs from rev-vdW-DF2's by over 2 μB, so that energy may include the slab's own magnetism."]}, "run_times": ["a search for a fragment's poses with the learned potential PET-MAD (89 atoms): 168 s on 16 vCPUs (AMD EPYC).", "a search for a step's saddles with the learned potential PET-MAD (89 atoms): 1,009 s on 16 vCPUs (AMD EPYC).", "rev-vdW-DF2 search for a saddle and its ends in our DFT code, with the learned potential PET-MAD choosing the steps, 3 runs (89 atoms): 344 to 1,914 s each on 16 vCPUs (AMD EPYC, Intel Xeon).", "rev-vdW-DF2 relaxation of a slab in our DFT code (84 atoms): 22 s on 16 vCPUs (AMD EPYC).", "rev-vdW-DF2 single point on a slab in our DFT code, with a search for lower electronic states, 4 runs (84 to 89 atoms): 16 to 579 s each on 16 vCPUs (AMD EPYC, Intel Xeon).", "r²SCAN+rVV10 single point on a slab in our DFT code, with a search for lower electronic states, 3 runs (84 to 89 atoms): 87 to 1,005 s each on 16 vCPUs (AMD EPYC).", "optB88-vdW single point on a slab in our DFT code, with a search for lower electronic states, 3 runs (84 to 89 atoms): 23 to 150 s each on 16 vCPUs (AMD EPYC).", "RPBE single point on a slab in our DFT code, with a search for lower electronic states, 3 runs (84 to 89 atoms): 21 to 153 s each on 16 vCPUs (AMD EPYC).", "searches for saddles and their ends with a learned potential, and not DFT (89 atoms): 80 s on one shared H100.", "rev-vdW-DF2 force constants of an adsorbate by finite differences in our DFT code, 2 runs (89 atoms): 342 to 483 s each on 16 vCPUs (AMD EPYC)."]}